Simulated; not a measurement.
{"series": "ZrO2 with 2n Al on cation sites and n W on cation sites, in a cell of 32 formula units, stress-free", "what_changes": "the number n", "about": "These values are gathered from the members' own records, and the series may have further members that aren't given here. A pair of members is compared in the methods that have both. The methods disagree on it if two put it in opposite orders, each by more than any stated margin, and it's otherwise too close to tell if one is within that margin. Signs are counted likewise. A percentage is null where the mean size is within the margin. Agreement between methods doesn't show that they're right.", "quantities": [{"quantity": "the monoclinic (P2₁/c) phase's energy over the polar phase's, in meV per formula unit", "methods_and_checks": ["DFT, from structures that the learned potential PET-MAD proposed. Each semilocal functional has its own relaxations, and any other method is a single point on those of r²SCAN+rVV10. The nearest checks against measurements follow, for r²SCAN+rVV10. The tetragonal phase's energy over the monoclinic's at 0 K, against the heats of that change in hot HfO2 and ZrO2: 28% too high on 2 values (mark 30%); the change is 98% off. This missed our marks. Whether the dopants with which one lab found a high remanent polarisation (Y, La, Sr, Ba, Nd, Sm and Er) favour polar over monoclinic HfO2, at 6.25%, more than those with a low one (Al, Ga, In, Mg, Co and Ni): 42 of 42 pairs go the right way. This met our marks. The order within either group wasn't tested. Which way HfO2's phases move with more Y, Sr, Ba, Mg or Ce, against experiment: 5 of 6 go the right way. This met our marks. The wrong one is Mg's."], "members": [{"member": "n = 0 (Zr32O64)", "r²SCAN+rVV10": -34.2, "r²SCAN": -50.4, "PBEsol": -52.7, "LDA": -39.5, "HSE06": -62.7, "RPA@r²SCAN": -39.3}, {"member": "n = 1 (Zr29Al2WO64)", "r²SCAN+rVV10": -27.8, "r²SCAN": -40.3, "PBEsol": -46.5, "LDA": -34.4, "HSE06": -53.2}, {"member": "n = 2 (Zr26Al4W2O64)", "note": "No value, as the polar phase relaxed to a structure nearer to the tetragonal phase."}], "agreement": {"margin": 2.0, "all methods": {"on_each_member's_sign": {"agree": 2, "disagree": 0}, "on_each_pair's_order": {"agree": 1, "disagree": 0}}, "r²SCAN against r²SCAN+rVV10": {"on_each_member's_sign": {"agree": 2, "disagree": 0}, "on_each_pair's_order": {"agree": 1, "disagree": 0}, "mean_difference": -14.3, "mean_absolute_difference_as_percent_of_the_mean_size": 46.3, "mean_absolute_difference_in_changes_between_members_as_percent_of_their_mean_size": 57.8}, "PBEsol against r²SCAN+rVV10": {"on_each_member's_sign": {"agree": 2, "disagree": 0}, "on_each_pair's_order": {"agree": 1, "disagree": 0}, "mean_difference": -18.6, "mean_absolute_difference_as_percent_of_the_mean_size": 60.0, "mean_absolute_difference_in_changes_between_members_as_percent_of_their_mean_size": 3.1}, "LDA against r²SCAN+rVV10": {"on_each_member's_sign": {"agree": 2, "disagree": 0}, "on_each_pair's_order": {"agree": 1, "disagree": 0}, "mean_difference": -5.95, "mean_absolute_difference_as_percent_of_the_mean_size": 19.2, "mean_absolute_difference_in_changes_between_members_as_percent_of_their_mean_size": 20.3}, "HSE06 against r²SCAN+rVV10": {"on_each_member's_sign": {"agree": 2, "disagree": 0}, "on_each_pair's_order": {"agree": 1, "disagree": 0}, "mean_difference": -27.0, "mean_absolute_difference_as_percent_of_the_mean_size": 86.9, "mean_absolute_difference_in_changes_between_members_as_percent_of_their_mean_size": 48.4}}}, {"quantity": "the tetragonal (P4₂/nmc) phase's energy over the polar phase's, in meV per formula unit", "methods_and_checks": ["DFT, from structures that the learned potential PET-MAD proposed. Each semilocal functional has its own relaxations, and any other method is a single point on those of r²SCAN+rVV10. The nearest checks against measurements follow, for r²SCAN+rVV10. The tetragonal phase's energy over the monoclinic's at 0 K, against the heats of that change in hot HfO2 and ZrO2: 28% too high on 2 values (mark 30%); the change is 98% off. This missed our marks. Whether the dopants with which one lab found a high remanent polarisation (Y, La, Sr, Ba, Nd, Sm and Er) favour polar over monoclinic HfO2, at 6.25%, more than those with a low one (Al, Ga, In, Mg, Co and Ni): 42 of 42 pairs go the right way. This met our marks. The order within either group wasn't tested. Which way HfO2's phases move with more Y, Sr, Ba, Mg or Ce, against experiment: 5 of 6 go the right way. This met our marks. The wrong one is Mg's."], "members": [{"member": "n = 0 (Zr32O64)", "r²SCAN+rVV10": 26.8, "r²SCAN": 30.4, "PBEsol": 26.0, "LDA": 10.1, "HSE06": 31.7, "RPA@r²SCAN": 24.3}, {"member": "n = 1 (Zr29Al2WO64)", "note": "Its own record lists a doubt. The cell that is listed as tetragonal is so only on average. It has distorted with the cell's own period, and only 66% of the Hf and Zr that could have eight bonds keep them. An undistorted tetragonal phase would lie higher.", "r²SCAN+rVV10": -13.9, "r²SCAN": -12.7, "PBEsol": -8.9, "LDA": -13.9, "HSE06": -11.5}, {"member": "n = 2 (Zr26Al4W2O64)", "note": "No value, as the polar phase relaxed to a structure nearer to the tetragonal phase."}], "agreement": {"margin": 2.0, "all methods": {"on_each_member's_sign": {"agree": 2, "disagree": 0}, "on_each_pair's_order": {"agree": 1, "disagree": 0}}, "r²SCAN against r²SCAN+rVV10": {"on_each_member's_sign": {"agree": 2, "disagree": 0}, "on_each_pair's_order": {"agree": 1, "disagree": 0}, "mean_difference": 2.4, "mean_absolute_difference_as_percent_of_the_mean_size": 11.8, "mean_absolute_difference_in_changes_between_members_as_percent_of_their_mean_size": 5.9}, "PBEsol against r²SCAN+rVV10": {"on_each_member's_sign": {"agree": 2, "disagree": 0}, "on_each_pair's_order": {"agree": 1, "disagree": 0}, "mean_difference": 2.1, "mean_absolute_difference_as_percent_of_the_mean_size": 14.3, "mean_absolute_difference_in_changes_between_members_as_percent_of_their_mean_size": 14.3}, "LDA against r²SCAN+rVV10": {"on_each_member's_sign": {"agree": 2, "disagree": 0}, "on_each_pair's_order": {"agree": 1, "disagree": 0}, "mean_difference": -8.35, "mean_absolute_difference_as_percent_of_the_mean_size": 41.0, "mean_absolute_difference_in_changes_between_members_as_percent_of_their_mean_size": 41.0}, "HSE06 against r²SCAN+rVV10": {"on_each_member's_sign": {"agree": 2, "disagree": 0}, "on_each_pair's_order": {"agree": 1, "disagree": 0}, "mean_difference": 3.65, "mean_absolute_difference_as_percent_of_the_mean_size": 17.9, "mean_absolute_difference_in_changes_between_members_as_percent_of_their_mean_size": 6.1}}}, {"quantity": "the polar phase's gap, in eV", "methods_and_checks": ["DFT, from structures that the learned potential PET-MAD proposed. Each semilocal functional has its own relaxations, and any other method is a single point on those of r²SCAN+rVV10. The gap counts a defect's level. The nearest checks against measurements follow. The HSE06 gap, against a film of Hf0.5Zr0.5O2: 6% too high on 1 value (mark 10%). This met our marks."], "members": [{"member": "n = 0 (Zr32O64)", "r²SCAN+rVV10": 4.4, "r²SCAN": 4.4, "PBEsol": 3.87, "LDA": 3.9, "HSE06": 5.52, "G₀W₀@r²SCAN": 5.76}, {"member": "n = 1 (Zr29Al2WO64)", "r²SCAN+rVV10": 3.07, "r²SCAN": 3.13, "PBEsol": 2.68, "LDA": 2.62, "HSE06": 4.12}, {"member": "n = 2 (Zr26Al4W2O64)", "note": "No value, as the polar phase relaxed to a structure nearer to the tetragonal phase."}], "agreement": {"margin": 0.03, "all methods": {"on_each_member's_sign": {"agree": 2, "disagree": 0}, "on_each_pair's_order": {"agree": 1, "disagree": 0}}, "r²SCAN against r²SCAN+rVV10": {"on_each_member's_sign": {"agree": 2, "disagree": 0}, "on_each_pair's_order": {"agree": 1, "disagree": 0}, "mean_difference": 0.03, "mean_absolute_difference_as_percent_of_the_mean_size": 0.8, "mean_absolute_difference_in_changes_between_members_as_percent_of_their_mean_size": 4.5}, "PBEsol against r²SCAN+rVV10": {"on_each_member's_sign": {"agree": 2, "disagree": 0}, "on_each_pair's_order": {"agree": 1, "disagree": 0}, "mean_difference": -0.46, "mean_absolute_difference_as_percent_of_the_mean_size": 12.3, "mean_absolute_difference_in_changes_between_members_as_percent_of_their_mean_size": 10.5}, "LDA against r²SCAN+rVV10": {"on_each_member's_sign": {"agree": 2, "disagree": 0}, "on_each_pair's_order": {"agree": 1, "disagree": 0}, "mean_difference": -0.475, "mean_absolute_difference_as_percent_of_the_mean_size": 12.7, "mean_absolute_difference_in_changes_between_members_as_percent_of_their_mean_size": 3.8}, "HSE06 against r²SCAN+rVV10": {"on_each_member's_sign": {"agree": 2, "disagree": 0}, "on_each_pair's_order": {"agree": 1, "disagree": 0}, "mean_difference": 1.08, "mean_absolute_difference_as_percent_of_the_mean_size": 29.0, "mean_absolute_difference_in_changes_between_members_as_percent_of_their_mean_size": 5.3}}}, {"quantity": "the barrier to uniform reversal by the tetragonal structure, in meV per formula unit", "methods_and_checks": ["DFT, from structures that the learned potential PET-MAD proposed. Each semilocal functional has its own relaxations, and any other method is a single point on those of r²SCAN+rVV10. A barrier is its top over the starting state, so it leaves out the larger climb from any lower structure on the way. Barriers have no measured values. The nearest checks against measurements follow, for r²SCAN+rVV10. The steepest slope of a uniform reversal's energy against its polarisation, on the route where it's least, against the coercive fields along c of (111) HfO2 films with Ce, Y or Zr: 7.7 times as large on 5 values (mark 50%). This missed our marks. Films switch by nuclei and moving walls."], "members": [{"member": "n = 0 (Zr32O64)", "r²SCAN+rVV10": 42.2, "r²SCAN": 40.8, "PBEsol": 41.5, "LDA": 39.0, "HSE06": 41.1, "RPA@r²SCAN": 45.6}, {"member": "n = 1 (Zr29Al2WO64)", "r²SCAN+rVV10": 25.2, "r²SCAN": 24.7, "PBEsol": 25.8, "LDA": 26.0, "HSE06": 24.7}, {"member": "n = 2 (Zr26Al4W2O64)", "note": "No value, as the polar phase relaxed to a structure nearer to the tetragonal phase."}], "agreement": {"margin": 2.0, "all methods": {"on_each_member's_sign": {"agree": 2, "disagree": 0}, "on_each_pair's_order": {"agree": 1, "disagree": 0}}, "r²SCAN against r²SCAN+rVV10": {"on_each_member's_sign": {"agree": 2, "disagree": 0}, "on_each_pair's_order": {"agree": 1, "disagree": 0}, "mean_difference": -0.95, "mean_absolute_difference_as_percent_of_the_mean_size": 2.8, "mean_absolute_difference_in_changes_between_members_as_percent_of_their_mean_size": 5.3}, "PBEsol against r²SCAN+rVV10": {"on_each_member's_sign": {"agree": 2, "disagree": 0}, "on_each_pair's_order": {"agree": 1, "disagree": 0}, "mean_difference": -0.05, "mean_absolute_difference_as_percent_of_the_mean_size": 1.9, "mean_absolute_difference_in_changes_between_members_as_percent_of_their_mean_size": 7.6}, "LDA against r²SCAN+rVV10": {"on_each_member's_sign": {"agree": 2, "disagree": 0}, "on_each_pair's_order": {"agree": 1, "disagree": 0}, "mean_difference": -1.2, "mean_absolute_difference_as_percent_of_the_mean_size": 5.9, "mean_absolute_difference_in_changes_between_members_as_percent_of_their_mean_size": 23.5}, "HSE06 against r²SCAN+rVV10": {"on_each_member's_sign": {"agree": 2, "disagree": 0}, "on_each_pair's_order": {"agree": 1, "disagree": 0}, "mean_difference": -0.8, "mean_absolute_difference_as_percent_of_the_mean_size": 2.4, "mean_absolute_difference_in_changes_between_members_as_percent_of_their_mean_size": 3.5}}}, {"quantity": "the barrier to uniform reversal across the cation planes, in meV per formula unit", "methods_and_checks": ["DFT, from structures that the learned potential PET-MAD proposed. Each semilocal functional has its own relaxations, and any other method is a single point on those of r²SCAN+rVV10. A barrier is its top over the starting state, so it leaves out the larger climb from any lower structure on the way. Barriers have no measured values. The nearest checks against measurements follow, for r²SCAN+rVV10. The steepest slope of a uniform reversal's energy against its polarisation, on the route where it's least, against the coercive fields along c of (111) HfO2 films with Ce, Y or Zr: 7.7 times as large on 5 values (mark 50%). This missed our marks. Films switch by nuclei and moving walls."], "members": [{"member": "n = 0 (Zr32O64)", "r²SCAN+rVV10": 129.1, "r²SCAN": 142.4, "PBEsol": 134.8, "LDA": 130.7, "HSE06": 163.8, "RPA@r²SCAN": 144.0}, {"member": "n = 1 (Zr29Al2WO64)", "r²SCAN+rVV10": 136.1, "r²SCAN": 151.5, "PBEsol": 136.6, "LDA": 128.8, "HSE06": 173.1}, {"member": "n = 2 (Zr26Al4W2O64)", "note": "No value, as the polar phase relaxed to a structure nearer to the tetragonal phase."}], "agreement": {"margin": 2.0, "all methods": {"on_each_member's_sign": {"agree": 2, "disagree": 0}, "on_each_pair's_order": {"agree": 0, "disagree": 0, "too_close_to_tell": 1}}, "r²SCAN against r²SCAN+rVV10": {"on_each_member's_sign": {"agree": 2, "disagree": 0}, "on_each_pair's_order": {"agree": 1, "disagree": 0}, "mean_difference": 14.4, "mean_absolute_difference_as_percent_of_the_mean_size": 10.8, "mean_absolute_difference_in_changes_between_members_as_percent_of_their_mean_size": 30.0}, "PBEsol against r²SCAN+rVV10": {"on_each_member's_sign": {"agree": 2, "disagree": 0}, "on_each_pair's_order": {"agree": 0, "disagree": 0, "too_close_to_tell": 1}, "mean_difference": 3.1, "mean_absolute_difference_as_percent_of_the_mean_size": 2.3, "mean_absolute_difference_in_changes_between_members_as_percent_of_their_mean_size": 74.3}, "LDA against r²SCAN+rVV10": {"on_each_member's_sign": {"agree": 2, "disagree": 0}, "on_each_pair's_order": {"agree": 0, "disagree": 0, "too_close_to_tell": 1}, "mean_difference": -2.85, "mean_absolute_difference_as_percent_of_the_mean_size": 3.4, "mean_absolute_difference_in_changes_between_members_as_percent_of_their_mean_size": 127.1}, "HSE06 against r²SCAN+rVV10": {"on_each_member's_sign": {"agree": 2, "disagree": 0}, "on_each_pair's_order": {"agree": 1, "disagree": 0}, "mean_difference": 35.9, "mean_absolute_difference_as_percent_of_the_mean_size": 27.0, "mean_absolute_difference_in_changes_between_members_as_percent_of_their_mean_size": 32.9}}}, {"quantity": "the barrier on the lowest free path found, in meV per formula unit", "methods_and_checks": ["DFT, from structures that the learned potential PET-MAD proposed. Each semilocal functional has its own relaxations, and any other method is a single point on those of r²SCAN+rVV10. A barrier is its top over the starting state, so it leaves out the larger climb from any lower structure on the way. On a free path the rows of atoms needn't reverse in step, so its barrier depends on the cell's size. The main method is r²SCAN+rVV10. The other methods have only the saddle that is highest in the main one. Barriers have no measured values. The nearest checks against measurements follow, for r²SCAN+rVV10. The steepest slope of a uniform reversal's energy against its polarisation, on the route where it's least, against the coercive fields along c of (111) HfO2 films with Ce, Y or Zr: 7.7 times as large on 5 values (mark 50%). This missed our marks. Films switch by nuclei and moving walls."], "members": [{"member": "n = 0 (Zr32O64)", "note": "Its rows are in step at its top.", "r²SCAN+rVV10": 42.2, "r²SCAN": 40.8, "PBEsol": 41.6, "LDA": 38.3, "HSE06": 40.9}, {"member": "n = 1 (Zr29Al2WO64)", "r²SCAN+rVV10": 8.8, "r²SCAN": 6.4, "PBEsol": 11.9, "LDA": 15.7, "HSE06": 6.2}, {"member": "n = 2 (Zr26Al4W2O64)", "note": "No value, as the polar phase relaxed to a structure nearer to the tetragonal phase."}], "agreement": {"margin": 2.0, "all methods": {"on_each_member's_sign": {"agree": 2, "disagree": 0}, "on_each_pair's_order": {"agree": 1, "disagree": 0}}, "r²SCAN against r²SCAN+rVV10": {"on_each_member's_sign": {"agree": 2, "disagree": 0}, "on_each_pair's_order": {"agree": 1, "disagree": 0}, "mean_difference": -1.9, "mean_absolute_difference_as_percent_of_the_mean_size": 7.5, "mean_absolute_difference_in_changes_between_members_as_percent_of_their_mean_size": 3.0}, "PBEsol against r²SCAN+rVV10": {"on_each_member's_sign": {"agree": 2, "disagree": 0}, "on_each_pair's_order": {"agree": 1, "disagree": 0}, "mean_difference": 1.25, "mean_absolute_difference_as_percent_of_the_mean_size": 7.3, "mean_absolute_difference_in_changes_between_members_as_percent_of_their_mean_size": 11.1}, "LDA against r²SCAN+rVV10": {"on_each_member's_sign": {"agree": 2, "disagree": 0}, "on_each_pair's_order": {"agree": 1, "disagree": 0}, "mean_difference": 1.5, "mean_absolute_difference_as_percent_of_the_mean_size": 21.2, "mean_absolute_difference_in_changes_between_members_as_percent_of_their_mean_size": 32.3}, "HSE06 against r²SCAN+rVV10": {"on_each_member's_sign": {"agree": 2, "disagree": 0}, "on_each_pair's_order": {"agree": 1, "disagree": 0}, "mean_difference": -1.95, "mean_absolute_difference_as_percent_of_the_mean_size": 7.6, "mean_absolute_difference_in_changes_between_members_as_percent_of_their_mean_size": 3.9}}}, {"quantity": "the polarisation that reverses by the tetragonal structure, in μC/cm²", "methods_and_checks": ["DFT, from structures that the learned potential PET-MAD proposed. Each semilocal functional has its own relaxations, and any other method is a single point on those of r²SCAN+rVV10. The nearest checks against measurements follow, for r²SCAN+rVV10. The polarisation by the tetragonal route, against spontaneous ones inferred from Y-doped HfO2 films: 12% off on 3 values (mark 20%). This met our marks. That polarisation, against √3 times the remanent one of (111) HfO2 films with Ce, Y or Zr: 2.1 times as large on 5 values (mark 20%); the changes are 46% off; 2 of 2 go the right way. This missed our marks. A remanent value counts only the part of a film that is polar and switches."], "members": [{"member": "n = 0 (Zr32O64)", "r²SCAN+rVV10": 53.7, "r²SCAN": 51.7, "PBEsol": 54.5, "LDA": 56.4}, {"member": "n = 1 (Zr29Al2WO64)", "r²SCAN+rVV10": 43.9, "r²SCAN": 40.8, "PBEsol": 45.6, "LDA": 51.2}, {"member": "n = 2 (Zr26Al4W2O64)", "note": "No value, as the polar phase relaxed to a structure nearer to the tetragonal phase."}], "agreement": {"margin": 0.3, "all methods": {"on_each_member's_sign": {"agree": 2, "disagree": 0}, "on_each_pair's_order": {"agree": 1, "disagree": 0}}, "r²SCAN against r²SCAN+rVV10": {"on_each_member's_sign": {"agree": 2, "disagree": 0}, "on_each_pair's_order": {"agree": 1, "disagree": 0}, "mean_difference": -2.55, "mean_absolute_difference_as_percent_of_the_mean_size": 5.2, "mean_absolute_difference_in_changes_between_members_as_percent_of_their_mean_size": 11.2}, "PBEsol against r²SCAN+rVV10": {"on_each_member's_sign": {"agree": 2, "disagree": 0}, "on_each_pair's_order": {"agree": 1, "disagree": 0}, "mean_difference": 1.25, "mean_absolute_difference_as_percent_of_the_mean_size": 2.6, "mean_absolute_difference_in_changes_between_members_as_percent_of_their_mean_size": 9.2}, "LDA against r²SCAN+rVV10": {"on_each_member's_sign": {"agree": 2, "disagree": 0}, "on_each_pair's_order": {"agree": 1, "disagree": 0}, "mean_difference": 5.0, "mean_absolute_difference_as_percent_of_the_mean_size": 10.2, "mean_absolute_difference_in_changes_between_members_as_percent_of_their_mean_size": 46.9}}}, {"quantity": "the polarisation that reverses across the cation planes, in μC/cm²", "methods_and_checks": ["DFT, from structures that the learned potential PET-MAD proposed. Each semilocal functional has its own relaxations, and any other method is a single point on those of r²SCAN+rVV10. The nearest checks against measurements follow, for r²SCAN+rVV10. The polarisation by the tetragonal route, against spontaneous ones inferred from Y-doped HfO2 films: 12% off on 3 values (mark 20%). This met our marks. That polarisation, against √3 times the remanent one of (111) HfO2 films with Ce, Y or Zr: 2.1 times as large on 5 values (mark 20%); the changes are 46% off; 2 of 2 go the right way. This missed our marks. A remanent value counts only the part of a film that is polar and switches."], "members": [{"member": "n = 0 (Zr32O64)", "r²SCAN+rVV10": 66.5, "r²SCAN": 67.8, "PBEsol": 66.2, "LDA": 66.1}, {"member": "n = 1 (Zr29Al2WO64)", "r²SCAN+rVV10": 80.2, "r²SCAN": 85.0, "PBEsol": 78.7, "LDA": 73.0}, {"member": "n = 2 (Zr26Al4W2O64)", "note": "No value, as the polar phase relaxed to a structure nearer to the tetragonal phase."}], "agreement": {"margin": 0.3, "all methods": {"on_each_member's_sign": {"agree": 2, "disagree": 0}, "on_each_pair's_order": {"agree": 1, "disagree": 0}}, "r²SCAN against r²SCAN+rVV10": {"on_each_member's_sign": {"agree": 2, "disagree": 0}, "on_each_pair's_order": {"agree": 1, "disagree": 0}, "mean_difference": 3.05, "mean_absolute_difference_as_percent_of_the_mean_size": 4.2, "mean_absolute_difference_in_changes_between_members_as_percent_of_their_mean_size": 25.5}, "PBEsol against r²SCAN+rVV10": {"on_each_member's_sign": {"agree": 2, "disagree": 0}, "on_each_pair's_order": {"agree": 1, "disagree": 0}, "mean_difference": -0.9, "mean_absolute_difference_as_percent_of_the_mean_size": 1.2, "mean_absolute_difference_in_changes_between_members_as_percent_of_their_mean_size": 8.8}, "LDA against r²SCAN+rVV10": {"on_each_member's_sign": {"agree": 2, "disagree": 0}, "on_each_pair's_order": {"agree": 1, "disagree": 0}, "mean_difference": -3.8, "mean_absolute_difference_as_percent_of_the_mean_size": 5.2, "mean_absolute_difference_in_changes_between_members_as_percent_of_their_mean_size": 49.6}}}]}